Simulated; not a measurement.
{"formula": "CaYCuAs2", "space_group": "P6_3mc", "property": "Bader charges", "method": {"name": "r²SCAN, with Bader's analysis of the density", "program": "our DFT code", "known_error": "In our tests on over 100 crystals, our DFT code's and VASP's mean charges of an element differed by 0.01 e in the median, and by about 0.3 e at most, in perchlorates, where our DFT code's match a calculation with all the electrons."}, "notes": ["Sites are numbered by element in the order of the structure's list, and are given only where an element's atoms differ by 0.05 e or more.", "A Bader charge is not an oxidation state: in a salt it's usually smaller, and in an alloy it also counts how the atoms share the space.", "Our own script averages the atoms' charges, and gives any maximum of the density on a bond between two like atoms of a non-metal or metalloid to those atoms.", "Electrons between the atoms, as in an electride, count as an atom's unless the density has a maximum there."], "caution": "The crystal's structure or ground state is in some doubt; see the notes after the results.", "values": {"mean_charges_e": {"Ca": 1.44, "Y": 1.82, "Cu": -0.12, "As": -1.57}, "charges_of_unlike_sites_e": {"As1": -1.84, "As2": -1.29}, "mean_basin_volumes_Å3": {"Ca": 14.0, "Y": 15.5, "Cu": 16.2, "As": 32.0}}, "structure": {"cell": {"a": 4.164, "c": 14.595}, "sites": [["Ca", "2b", "1/3", "2/3", 0], ["Y", "2b", "1/3", "2/3", 0.2782], ["Cu", "2a", 0, 0, 0.1464], ["As", "2a", 0, 0, 0.3829], ["As", "2b", "1/3", "2/3", 0.6425]], "relaxed_in": "r²SCAN", "starting_structure": "a calculated one, made by putting other elements into a structure from the Materials Project or the Crystallography Open Database and relaxing it with the learned potential PET-OMat"}, "ground_state": {"method": "r²SCAN", "program": "our DFT code", "energy_above_hull_meV_per_atom": 25, "magnetic_order": "none"}, "notes_on_the_results": {"notes": ["The remaining notes are on the crystal's structure and ground state.", "The ground state's bands, in r²SCAN, touch or overlap only slightly, and that functional can close a real gap."]}, "run_times": {"this_property": ["Our DFT code, r²SCAN single point with Bader charges (10 atoms, 576 k-points): 45 s on 4 vCPUs (AMD EPYC)."]}}